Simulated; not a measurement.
{"formula": "NaNb3Te4O16", "space_group": "P2_1/m", "property": "refractive index and optical absorption", "method": {"name": "r²SCAN by independent particles, moved to HSE06's gap, without excitons, local fields, phonons or spin–orbit coupling", "program": "dft", "known_error": "In our tests on 54 crystals with direct gaps over 1.2 eV, it missed the refractive index measured below the gap by 3% on average, while Abbe numbers were about a quarter too high, and absorption near the edge was often only half the measured."}, "notes": ["If p, d or f levels of Te form a band edge, spin–orbit coupling mixes them, which can brighten a weak or forbidden transition, though not one that parity forbids, and can shrink the spread between polarisations.", "The onsets share the error of HSE06's gap. In our tests on 25 oxides of early transition metals to which it gave 2 to 4 eV, HSE06 missed the measured gap, mostly an edge of absorption, by 0.4 eV on average, and was usually too wide.", "The remaining notes are on the crystal's structure and ground state.", "The gap in r²SCAN is typically 20 to 30% too narrow, by our tests."], "values": {"refractive_index_at_long_wavelengths": 2.2, "electronic_permittivity": 4.83, "refractive_index_at_589_nm": 2.29, "refractive_index_at_589_nm_by_polarisation": {"at 20° from a": 2.19, "at 33° from c": 2.28, "along b": 2.39}, "birefringence_at_long_wavelengths": 0.165, "birefringence_at_589_nm": 0.194, "abbe_number": 18, "onset_of_direct_absorption_at_1_per_μm_eV": 3.7, "onset_above_band_gap_eV": 0.5, "onset_of_direct_absorption_at_10_per_μm_eV": 4.23, "direct_absorption_at_589_nm_per_μm": 0, "efficiency_of_an_ideal_solar_cell_0.5_μm_thick_by_direct_absorption_percent": 1.1}, "structure": {"cell": {"a": 6.635, "b": 7.46, "c": 14.161, "beta": 102.9}, "sites": [["Na", "2a", 0, 0, 0], ["Nb", "2d", 0.5, 0, 0.5], ["Nb", "4f", 0.424, 0.0003, 0.2253], ["Te", "2e", 0.014, 0.25, 0.5025], ["Te", "2e", 0.0706, 0.25, 0.7883], ["Te", "2e", 0.5578, 0.25, 0.0011], ["Te", "2e", 0.9078, 0.25, 0.2253], ["O", "2e", 0.1932, 0.25, 0.9183], ["O", "2e", 0.357, 0.25, 0.1883], ["O", "2e", 0.4901, 0.25, 0.7607], ["O", "2e", 0.5787, 0.25, 0.5201], ["O", "2e", 0.8534, 0.25, 0.0793], ["O", "2e", 0.8761, 0.25, 0.3758], ["O", "4f", 0.1221, 0.5616, 0.2028], ["O", "4f", 0.2025, 0.0601, 0.4928], ["O", "4f", 0.2804, 0.5549, 0.7824], ["O", "4f", 0.3752, 0.5589, 0.0731], ["O", "4f", 0.4533, 0.0338, 0.3574]], "relaxed_in": "r²SCAN", "starting_structure": "a measured one from the Crystallography Open Database"}, "ground_state": {"method": "r²SCAN", "program": "dft", "energy_above_hull_meV_per_atom": 0, "magnetic_order": "none"}, "notes_on_the_results": {"notes": ["Every transition is moved up by 0.76 eV, which makes the least direct gap 3.22 eV, as in HSE06. The band gap in HSE06 is 3.19 eV, and without phonons nothing is absorbed between the two.", "The transition across r²SCAN's least direct gap, at Γ, is forbidden or nearly so: its Kane energy 2|p|²/m is under 0.01 eV. The first transition at that point whose mean Kane energy is 1 eV or more lies 1.27 eV higher.", "Direct absorption that is under 1 per μm, but can still matter in a thick piece, begins at the least direct gap of 3.22 eV.", "Some polarisation reaches 1 per μm at 3.68 eV, and at 3.84 eV all of them do, a spread of 0.16 eV. The first polarisation lies at 6° from c and the last at 27° from a, 83° apart.", "Up to 10 eV, the mean ε₂, smoothed by 0.1 eV, has a peak of 7.1 at 5.6 eV.", "Sunlight (AM1.5G) offers 1.1 mA/cm² above the band gap of 3.19 eV, of which a film 500 nm thick on a mirror, with no reflection at its front, absorbs 0.4. With only the radiative loss of a perfect absorber with that gap, a film's efficiency would be 1.1%."]}, "run_times": {"this_property": ["HSE06 single point with band energies (48 atoms, 16 k-points, bands at 4 k-points): 47 s on 32 vCPUs (AMD EPYC).", "r²SCAN single point with independent-particle optics (48 atoms, 30 k-points, 383 bands, k·p interpolation between the k-points): 73 s on 16 vCPUs (AMD EPYC).", "r²SCAN single point with independent-particle optics (48 atoms, 30 k-points, 1 k-point for the optics, 98 empty bands): 37 s on 16 vCPUs (AMD EPYC).", "Together these used 54 vCPU-minutes."]}}